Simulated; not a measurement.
{"formula": "Cs2MnSnTe4", "space_group": "Fddd", "property": "a calculation that gave no result", "of": {"calculation": "the electrons' response", "settings": {"functional": "hse06"}}, "method": {"name": "the electrons' response in HSE06, for the crystal as relaxed in r²SCAN+rVV10", "program": "dft"}, "notes": ["The remaining notes are on the crystal's structure and ground state.", "Without a U, the gap in r²SCAN+rVV10 of a compound with moments on an open d shell can be several times too narrow.", "r²SCAN+rVV10 can choose the wrong magnetic order, or give one to a crystal that really has none."], "structure": {"origin_choice": 2, "cell": {"a": 6.768, "b": 14.936, "c": 25.973}, "sites": [["Cs", "16g", 0.125, 0.125, 0.4403], ["Mn", "8a", 0.125, 0.125, 0.125], ["Sn", "8b", 0.125, 0.125, 0.625], ["Te", "32h", 0.1241, 0.2751, 0.9363]], "relaxed_in": "r²SCAN+rVV10", "starting_structure": "a measured one from the Crystallography Open Database"}, "ground_state": {"method": "r²SCAN+rVV10", "program": "dft", "energy_above_hull_meV_per_atom": 4, "magnetic_order": "antiferromagnetic"}, "notes_on_the_results": {"notes": ["It was stopped before it finished."]}, "run_times": {"this_calculation": ["HSE06 single point (32 atoms, 12 k-points, spin-polarised): 3.0 min on 16 vCPUs (AMD EPYC).", "HSE06 DFPT permittivity and Born charges with their ground state, unfinished (32 atoms, 12 k-points, spin-polarised): 17 h on 32 vCPUs (AMD EPYC).", "Together these used 531 vCPU-hours."]}}